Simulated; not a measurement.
{"formula": "Mg3PN", "space_group": "R-3c", "property": "infrared spectrum", "method": {"name": "r²SCAN, from the harmonic vibrations at Γ and the Born charges", "program": "dft", "known_error": "In our tests of r²SCAN on 200 measured infrared and Raman lines of 41 crystals, half of the frequencies were within 1.6% and nine in ten within 7%, soft ones worst, but no intensity was compared with a measurement."}, "notes": ["By symmetry, the optical modes are A1g + 4Eg, seen in Raman spectra alone; 3A2u + 5Eu, seen in infrared spectra alone; and 2A1u + 3A2g, seen in neither.", "Only a few kinds of bond are examined in naming a mode's motion, so it may also stretch others.", "The lines are at their harmonic, transverse frequencies, and a negative one is imaginary. Stability away from Γ wasn't calculated. Intensities are areas, averaged over directions and for a mole of the formula as it's written. A relative one has the largest as 100, and is null where symmetry forbids the line. Brackets give the direction of the field that is absorbed. Only the main shares of the kinetic energy are given.", "The remaining notes are on the crystal's structure and ground state.", "The gap in r²SCAN is typically 20 to 30% too narrow, by our tests."], "caution": "Some of these results are doubtful; see the notes after them.", "structure": {"cell": {"a": 5.902, "c": 14.311}, "sites": [["Mg", "18e", 0.4481, 0, 0.25], ["P", "6a", 0, 0, 0.25], ["N", "6b", 0, 0, 0]], "relaxed_in": "r²SCAN", "starting_structure": "a calculated one from the Alexandria database"}, "values": {"infrared_active_lines": 8, "strongest_line_cm-1": null, "as_calculated_for_the_unstable_structure": {"strongest_line_cm-1": 562, "its_intensity_km_per_mol": 1416, "total_intensity_km_per_mol": 5166, "highest_polar_longitudinal_frequency_cm-1": 637, "lines": [{"frequency_cm-1": -46, "symmetry": "Eg", "relative_intensity": null, "raman_active": true, "kinetic_energy": "Mg 98%"}, {"frequency_cm-1": 139, "symmetry": "A2u (∥ c)", "relative_intensity": 66, "raman_active": false, "kinetic_energy": "P 64%, Mg 36%"}, {"frequency_cm-1": 140, "symmetry": "A1g", "relative_intensity": null, "raman_active": true, "kinetic_energy": "Mg 100%"}, {"frequency_cm-1": 146, "symmetry": "Eu (⊥ c)", "relative_intensity": 21, "raman_active": false, "kinetic_energy": "Mg 89%"}, {"frequency_cm-1": 202, "symmetry": "A2g", "relative_intensity": null, "raman_active": false, "kinetic_energy": "P 69%, Mg 31%"}, {"frequency_cm-1": 230, "symmetry": "A1u", "relative_intensity": null, "raman_active": false, "kinetic_energy": "Mg 100%"}, {"frequency_cm-1": 244, "symmetry": "Eu (⊥ c)", "relative_intensity": 96, "raman_active": false, "kinetic_energy": "P 58%, Mg 42%"}, {"frequency_cm-1": 271, "symmetry": "Eg", "relative_intensity": null, "raman_active": true, "kinetic_energy": "P 98%"}, {"frequency_cm-1": 278, "symmetry": "A2g", "relative_intensity": null, "raman_active": false, "kinetic_energy": "Mg 69%, P 31%"}, {"frequency_cm-1": 296, "symmetry": "Eg", "relative_intensity": null, "raman_active": true, "kinetic_energy": "Mg 100%"}, {"frequency_cm-1": 327, "symmetry": "A2u (∥ c)", "relative_intensity": 6, "raman_active": false, "kinetic_energy": "Mg 74%, N 17%"}, {"frequency_cm-1": 341, "symmetry": "Eg", "relative_intensity": null, "raman_active": true, "kinetic_energy": "Mg 100%", "motion": "stretches Mg–N"}, {"frequency_cm-1": 347, "symmetry": "Eu (⊥ c)", "relative_intensity": 23, "raman_active": false, "kinetic_energy": "Mg 77%, N 19%"}, {"frequency_cm-1": 502, "symmetry": "A2g", "relative_intensity": null, "raman_active": false, "kinetic_energy": "Mg 100%", "motion": "stretches Mg–N"}, {"frequency_cm-1": 530, "symmetry": "A1u", "relative_intensity": null, "raman_active": false, "kinetic_energy": "N 100%", "motion": "stretches Mg–N"}, {"frequency_cm-1": 535, "symmetry": "Eu (⊥ c)", "relative_intensity": 2, "raman_active": false, "kinetic_energy": "N 99%", "motion": "stretches Mg–N"}, {"frequency_cm-1": 557, "symmetry": "A2u (∥ c)", "relative_intensity": 52, "raman_active": false, "kinetic_energy": "N 71%, Mg 28%", "motion": "stretches Mg–N"}, {"frequency_cm-1": 562, "symmetry": "Eu (⊥ c)", "relative_intensity": 100, "raman_active": false, "kinetic_energy": "N 70%, Mg 29%", "motion": "stretches Mg–N"}]}}, "ground_state": {"method": "r²SCAN", "program": "dft", "energy_above_hull_meV_per_atom": 0, "magnetic_order": "none"}, "notes_on_the_results": {"notes": ["The second strongest line, at 244 cm⁻¹, is 96% as strong as the strongest, so a small error could make them change places. No line or strength counts as a value, since the structure is unstable.", "The Born charges, as means over directions and each element's atoms, are 2.21 for Mg, −3.33 for P and −3.32 for N. A line's dipole needn't follow from the mean Born charges, since their principal values run from 1.71 to 2.53 for Mg.", "An imaginary frequency means that in r²SCAN the crystal would distort along that vibration. Moving the atoms along the vibration at 46i cm⁻¹ would lower the space group to C2/c, or further, depending on how its components are combined."]}, "run_times": {"this_property": ["r²SCAN DFPT Γ-point phonons, permittivity and Born charges with their ground state (10 atoms, 5×5×5 k-mesh, further k-points of its own for the field's response): 26 s on 16 vCPUs (Intel Xeon)."]}}